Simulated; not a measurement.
{"series": "Core levels of the products of the adsorption of SiF2 on the metals, nitrides and oxides that meet in selective deposition", "what_changes": "the surface", "about": "These values are gathered from the members' own records, and the series may have further members that aren't given here. A pair of members is compared in the methods that have both. The methods disagree on it if two put it in opposite orders, each by more than any stated margin, and it's otherwise too close to tell if one is within that margin. Signs are counted likewise. A percentage is null where the mean size is within the margin. Agreement between methods doesn't show that they're right.", "quantities": [{"quantity": "Si 2p3/2 binding energy from the clean face's vacuum level, in eV", "methods_and_checks": ["Plane-wave PAW DFT in VASP 6.6.1, as the difference of total energies with and without a core hole, corrected on a surface for the hole's periodic images. Each functional takes the same structure, which r²SCAN+rVV10 in our DFT code relaxed, mostly from a learned potential's proposal. Each element's binding energies are tied to one measured line, so the functionals' agreement on their size shows little, and it's their changes between members that test them. The runs have a frozen core, and on our test molecules r²SCAN's 2p shifts of Al, Si, P and S were on average 6 to 7% larger than all-electron PySCF's, by up to 0.6 eV, and some metals' were off by as large a share or more. A small shift whose initial- and final-state parts nearly cancel can be off by a larger one. A member with unlike atoms of an element gives the sort that its note names. Unless the quantity names an element, that atom can be of another element from one member to the next, as the one that binds comes first. Outside metals each face has its own zero, its vacuum level, so a change of binding energy between faces includes that of their potentials, and spectra wouldn't show it as it stands. Members can differ in their site and coverage, and their own records have the known errors."], "members": [{"member": "Si(100)-(2×1), with one H on each dimer atom", "note": "2p3/2 of Si in F2Si, bonded to 2 F, and to 2 Si of the surface; its sort is unchecked against measurements", "r²SCAN": 106.29, "HSE06": 106.34, "PBEsol": 106.19}, {"member": "β-Si₃N₄(0001) with 6.0 NH₂ and 6.0 NH per nm²", "note": "2p3/2 of Si in F2Si, bonded to 2 F, and to N and Si of the surface; its sort is unchecked against measurements", "r²SCAN": 105.99, "HSE06": 106.08, "PBEsol": 105.83}, {"member": "amorphous SiO₂ with 4.1 OH per nm²", "note": "2p3/2 of Si in F2Si, bonded to 2 F, and to O and Si of the surface; its sort is unchecked against measurements", "r²SCAN": 108.5, "HSE06": 108.63, "PBEsol": 108.33}, {"member": "α-cristobalite SiO₂(101) with 4.9 single silanols per nm²", "note": "2p3/2 of Si in F2Si, bonded to 2 F, and to O and Si of the surface; its sort is unchecked against measurements", "r²SCAN": 108.59, "HSE06": 108.71, "PBEsol": 108.42}, {"member": "α-cristobalite SiO₂(101) with 2.4 OSiMe₃ and 2.4 OH per nm²", "note": "2p3/2 of Si in F2Si, bonded to 2 F, and to C and Si of the surface; its sort is unchecked against measurements", "r²SCAN": 106.98, "HSE06": 107.05, "PBEsol": 106.84}], "agreement": {"margin": 0.1, "all methods": {"on_each_member's_sign": {"agree": 5, "disagree": 0}, "on_each_pair's_order": {"agree": 9, "disagree": 0, "too_close_to_tell": 1}}, "HSE06 against r²SCAN": {"on_each_member's_sign": {"agree": 5, "disagree": 0}, "on_each_pair's_order": {"agree": 9, "disagree": 0, "too_close_to_tell": 1}, "mean_difference": 0.092, "mean_absolute_difference_as_percent_of_the_mean_size": 0.1, "mean_absolute_difference_in_changes_between_members_as_percent_of_their_mean_size": 2.8}, "PBEsol against r²SCAN": {"on_each_member's_sign": {"agree": 5, "disagree": 0}, "on_each_pair's_order": {"agree": 9, "disagree": 0, "too_close_to_tell": 1}, "mean_difference": -0.148, "mean_absolute_difference_as_percent_of_the_mean_size": 0.1, "mean_absolute_difference_in_changes_between_members_as_percent_of_their_mean_size": 2.3}}}, {"quantity": "shift from free SiF2's Si bonded to 2 F, in eV", "methods_and_checks": ["Plane-wave PAW DFT in VASP 6.6.1, as the difference of total energies with and without a core hole, corrected on a surface for the hole's periodic images. Each functional takes the same structure, which r²SCAN+rVV10 in our DFT code relaxed, mostly from a learned potential's proposal. Each element's binding energies are tied to one measured line, so the functionals' agreement on their size shows little, and it's their changes between members that test them. The runs have a frozen core, and on our test molecules r²SCAN's 2p shifts of Al, Si, P and S were on average 6 to 7% larger than all-electron PySCF's, by up to 0.6 eV, and some metals' were off by as large a share or more. A small shift whose initial- and final-state parts nearly cancel can be off by a larger one. A member with unlike atoms of an element gives the sort that its note names. Unless the quantity names an element, that atom can be of another element from one member to the next, as the one that binds comes first. Outside metals each face has its own zero, its vacuum level, so a change of binding energy between faces includes that of their potentials, and spectra wouldn't show it as it stands. Members can differ in their site and coverage, and their own records have the known errors."], "members": [{"member": "Si(100)-(2×1), with one H on each dimer atom", "note": "2p3/2 of Si in F2Si, bonded to 2 F, and to 2 Si of the surface; counted from free SiF2's Si bonded to 2 F; its sort is unchecked against measurements", "r²SCAN": -3.92, "HSE06": -4.01, "PBEsol": -4.0}, {"member": "β-Si₃N₄(0001) with 6.0 NH₂ and 6.0 NH per nm²", "note": "2p3/2 of Si in F2Si, bonded to 2 F, and to N and Si of the surface; counted from free SiF2's Si bonded to 2 F; its sort is unchecked against measurements", "r²SCAN": -4.22, "HSE06": -4.27, "PBEsol": -4.36}, {"member": "amorphous SiO₂ with 4.1 OH per nm²", "note": "2p3/2 of Si in F2Si, bonded to 2 F, and to O and Si of the surface; counted from free SiF2's Si bonded to 2 F; its sort is unchecked against measurements", "r²SCAN": -1.7, "HSE06": -1.72, "PBEsol": -1.86}, {"member": "α-cristobalite SiO₂(101) with 4.9 single silanols per nm²", "note": "2p3/2 of Si in F2Si, bonded to 2 F, and to O and Si of the surface; counted from free SiF2's Si bonded to 2 F; its sort is unchecked against measurements", "r²SCAN": -1.61, "HSE06": -1.64, "PBEsol": -1.77}, {"member": "α-cristobalite SiO₂(101) with 2.4 OSiMe₃ and 2.4 OH per nm²", "note": "2p3/2 of Si in F2Si, bonded to 2 F, and to C and Si of the surface; counted from free SiF2's Si bonded to 2 F; its sort is unchecked against measurements", "r²SCAN": -3.23, "HSE06": -3.31, "PBEsol": -3.35}], "agreement": {"margin": 0.1, "all methods": {"on_each_member's_sign": {"agree": 5, "disagree": 0}, "on_each_pair's_order": {"agree": 9, "disagree": 0, "too_close_to_tell": 1}}, "HSE06 against r²SCAN": {"on_each_member's_sign": {"agree": 5, "disagree": 0}, "on_each_pair's_order": {"agree": 9, "disagree": 0, "too_close_to_tell": 1}, "mean_difference": -0.054, "mean_absolute_difference_as_percent_of_the_mean_size": 1.8, "mean_absolute_difference_in_changes_between_members_as_percent_of_their_mean_size": 2.6}, "PBEsol against r²SCAN": {"on_each_member's_sign": {"agree": 5, "disagree": 0}, "on_each_pair's_order": {"agree": 9, "disagree": 0, "too_close_to_tell": 1}, "mean_difference": -0.132, "mean_absolute_difference_as_percent_of_the_mean_size": 4.5, "mean_absolute_difference_in_changes_between_members_as_percent_of_their_mean_size": 2.7}}}, {"quantity": "F 1s binding energy from the clean face's vacuum level, in eV", "methods_and_checks": ["Plane-wave PAW DFT in VASP 6.6.1, as the difference of total energies with and without a core hole, corrected on a surface for the hole's periodic images. Each functional takes the same structure, which r²SCAN+rVV10 in our DFT code relaxed, mostly from a learned potential's proposal. Each element's binding energies are tied to one measured line, so the functionals' agreement on their size shows little, and it's their changes between members that test them. The runs have a frozen core, and on our test molecules r²SCAN's 2p shifts of Al, Si, P and S were on average 6 to 7% larger than all-electron PySCF's, by up to 0.6 eV, and some metals' were off by as large a share or more. A small shift whose initial- and final-state parts nearly cancel can be off by a larger one. A member with unlike atoms of an element gives the sort that its note names. Unless the quantity names an element, that atom can be of another element from one member to the next, as the one that binds comes first. Outside metals each face has its own zero, its vacuum level, so a change of binding energy between faces includes that of their potentials, and spectra wouldn't show it as it stands. Members can differ in their site and coverage, and their own records have the known errors."], "members": [{"member": "Si(100)-(2×1), with one H on each dimer atom", "note": "1s of F in F2Si, bonded to Si; its sort is unchecked against measurements", "r²SCAN": 690.79, "HSE06": 690.67, "PBEsol": 690.69}, {"member": "β-Si₃N₄(0001) with 6.0 NH₂ and 6.0 NH per nm²", "note": "1s of F in F2Si, bonded to Si; its sort is unchecked against measurements", "r²SCAN": 690.21, "HSE06": 690.13, "PBEsol": 690.14}, {"member": "amorphous SiO₂ with 4.1 OH per nm²", "note": "1s of F in F2Si, bonded to Si; its sort is unchecked against measurements", "r²SCAN": 692.34, "HSE06": 692.31, "PBEsol": 692.27}, {"member": "α-cristobalite SiO₂(101) with 4.9 single silanols per nm²", "note": "1s of F in F2Si, bonded to Si; its sort is unchecked against measurements", "r²SCAN": 692.42, "HSE06": 692.38, "PBEsol": 692.34}, {"member": "α-cristobalite SiO₂(101) with 2.4 OSiMe₃ and 2.4 OH per nm²", "note": "1s of F in F2Si, bonded to Si; its sort is unchecked against measurements", "r²SCAN": 691.35, "HSE06": 691.27, "PBEsol": 691.26}], "agreement": {"margin": 0.1, "all methods": {"on_each_member's_sign": {"agree": 5, "disagree": 0}, "on_each_pair's_order": {"agree": 9, "disagree": 0, "too_close_to_tell": 1}}, "HSE06 against r²SCAN": {"on_each_member's_sign": {"agree": 5, "disagree": 0}, "on_each_pair's_order": {"agree": 9, "disagree": 0, "too_close_to_tell": 1}, "mean_difference": -0.07, "mean_absolute_difference_as_percent_of_the_mean_size": 0.0, "mean_absolute_difference_in_changes_between_members_as_percent_of_their_mean_size": 3.7}, "PBEsol against r²SCAN": {"on_each_member's_sign": {"agree": 5, "disagree": 0}, "on_each_pair's_order": {"agree": 9, "disagree": 0, "too_close_to_tell": 1}, "mean_difference": -0.082, "mean_absolute_difference_as_percent_of_the_mean_size": 0.0, "mean_absolute_difference_in_changes_between_members_as_percent_of_their_mean_size": 1.3}}}, {"quantity": "shift from free SiF2's F bonded to Si, in eV", "methods_and_checks": ["Plane-wave PAW DFT in VASP 6.6.1, as the difference of total energies with and without a core hole, corrected on a surface for the hole's periodic images. Each functional takes the same structure, which r²SCAN+rVV10 in our DFT code relaxed, mostly from a learned potential's proposal. Each element's binding energies are tied to one measured line, so the functionals' agreement on their size shows little, and it's their changes between members that test them. The runs have a frozen core, and on our test molecules r²SCAN's 2p shifts of Al, Si, P and S were on average 6 to 7% larger than all-electron PySCF's, by up to 0.6 eV, and some metals' were off by as large a share or more. A small shift whose initial- and final-state parts nearly cancel can be off by a larger one. A member with unlike atoms of an element gives the sort that its note names. Unless the quantity names an element, that atom can be of another element from one member to the next, as the one that binds comes first. Outside metals each face has its own zero, its vacuum level, so a change of binding energy between faces includes that of their potentials, and spectra wouldn't show it as it stands. Members can differ in their site and coverage, and their own records have the known errors."], "members": [{"member": "Si(100)-(2×1), with one H on each dimer atom", "note": "1s of F in F2Si, bonded to Si; counted from free SiF2's F bonded to Si; its sort is unchecked against measurements", "r²SCAN": -2.43, "HSE06": -2.44, "PBEsol": -2.52}, {"member": "β-Si₃N₄(0001) with 6.0 NH₂ and 6.0 NH per nm²", "note": "1s of F in F2Si, bonded to Si; counted from free SiF2's F bonded to Si; its sort is unchecked against measurements", "r²SCAN": -3.0, "HSE06": -2.98, "PBEsol": -3.07}, {"member": "amorphous SiO₂ with 4.1 OH per nm²", "note": "1s of F in F2Si, bonded to Si; counted from free SiF2's F bonded to Si; its sort is unchecked against measurements", "r²SCAN": -0.88, "HSE06": -0.8, "PBEsol": -0.94}, {"member": "α-cristobalite SiO₂(101) with 4.9 single silanols per nm²", "note": "1s of F in F2Si, bonded to Si; counted from free SiF2's F bonded to Si; its sort is unchecked against measurements", "r²SCAN": -0.8, "HSE06": -0.74, "PBEsol": -0.88}, {"member": "α-cristobalite SiO₂(101) with 2.4 OSiMe₃ and 2.4 OH per nm²", "note": "1s of F in F2Si, bonded to Si; counted from free SiF2's F bonded to Si; its sort is unchecked against measurements", "r²SCAN": -1.86, "HSE06": -1.84, "PBEsol": -1.96}], "agreement": {"margin": 0.1, "all methods": {"on_each_member's_sign": {"agree": 5, "disagree": 0}, "on_each_pair's_order": {"agree": 9, "disagree": 0, "too_close_to_tell": 1}}, "HSE06 against r²SCAN": {"on_each_member's_sign": {"agree": 5, "disagree": 0}, "on_each_pair's_order": {"agree": 9, "disagree": 0, "too_close_to_tell": 1}, "mean_difference": 0.034, "mean_absolute_difference_as_percent_of_the_mean_size": 2.1, "mean_absolute_difference_in_changes_between_members_as_percent_of_their_mean_size": 3.7}, "PBEsol against r²SCAN": {"on_each_member's_sign": {"agree": 5, "disagree": 0}, "on_each_pair's_order": {"agree": 9, "disagree": 0, "too_close_to_tell": 1}, "mean_difference": -0.08, "mean_absolute_difference_as_percent_of_the_mean_size": 4.5, "mean_absolute_difference_in_changes_between_members_as_percent_of_their_mean_size": 1.7}}}, {"quantity": "shift from the substrate's own line, of a surface atom that the species has changed, in eV", "methods_and_checks": ["Plane-wave PAW DFT in VASP 6.6.1, as the difference of total energies with and without a core hole, corrected on a surface for the hole's periodic images. Each functional takes the same structure, which r²SCAN+rVV10 in our DFT code relaxed, mostly from a learned potential's proposal. Each element's binding energies are tied to one measured line, so the functionals' agreement on their size shows little, and it's their changes between members that test them. The runs have a frozen core, and on our test molecules r²SCAN's 2p shifts of Al, Si, P and S were on average 6 to 7% larger than all-electron PySCF's, by up to 0.6 eV, and some metals' were off by as large a share or more. A small shift whose initial- and final-state parts nearly cancel can be off by a larger one. A member with unlike atoms of an element gives the sort that its note names. Unless the quantity names an element, that atom can be of another element from one member to the next, as the one that binds comes first. Outside metals each face has its own zero, its vacuum level, so a change of binding energy between faces includes that of their potentials, and spectra wouldn't show it as it stands. Members can differ in their site and coverage, and their own records have the known errors."], "members": [{"member": "Si(100)-(2×1), with one H on each dimer atom", "note": "2p3/2 of surface Si bonded to H and 2 Si, and to Si of the species; its sort is unchecked against measurements", "r²SCAN": 0.25, "HSE06": 0.25, "PBEsol": 0.2}, {"member": "β-Si₃N₄(0001) with 6.0 NH₂ and 6.0 NH per nm²", "note": "2p3/2 of surface Si bonded to 3 N, and to Si of the species; its sort is unchecked against measurements", "r²SCAN": -0.26, "HSE06": -0.21, "PBEsol": -0.2}, {"member": "amorphous SiO₂ with 4.1 OH per nm²", "note": "2p3/2 of surface Si bonded to 3 O, and to Si of the species; its sort is unchecked against measurements", "r²SCAN": -0.89, "HSE06": -0.84, "PBEsol": -0.77}, {"member": "α-cristobalite SiO₂(101) with 4.9 single silanols per nm²", "note": "2p3/2 of surface Si bonded to 3 O, and to Si of the species; its sort is unchecked against measurements", "r²SCAN": -0.58, "HSE06": -0.53, "PBEsol": -0.5}, {"member": "α-cristobalite SiO₂(101) with 2.4 OSiMe₃ and 2.4 OH per nm²", "note": "2p3/2 of surface Si bonded to O and 2 C, and to Si of the species; its sort is unchecked against measurements", "r²SCAN": -2.06, "HSE06": -2.02, "PBEsol": -1.84}], "agreement": {"margin": 0.1, "all methods": {"on_each_member's_sign": {"agree": 5, "disagree": 0}, "on_each_pair's_order": {"agree": 10, "disagree": 0}}, "HSE06 against r²SCAN": {"on_each_member's_sign": {"agree": 5, "disagree": 0}, "on_each_pair's_order": {"agree": 10, "disagree": 0}, "mean_difference": 0.038, "mean_absolute_difference_as_percent_of_the_mean_size": 4.7, "mean_absolute_difference_in_changes_between_members_as_percent_of_their_mean_size": 2.1}, "PBEsol against r²SCAN": {"on_each_member's_sign": {"agree": 5, "disagree": 0}, "on_each_pair's_order": {"agree": 10, "disagree": 0}, "mean_difference": 0.086, "mean_absolute_difference_as_percent_of_the_mean_size": 13.1, "mean_absolute_difference_in_changes_between_members_as_percent_of_their_mean_size": 11.4}}}]}